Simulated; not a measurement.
{"formula": "La2PtO4", "space_group": "Cmce", "property": "spin–orbit splittings at the band edges", "method": {"name": "r²SCAN with spin–orbit coupling", "program": "dft", "known_error": "In our tests on 11 semiconductors with no atom heavier than tellurium, r²SCAN's split-off energies were typically 5% under the measured ones (in Carrier and Wei, arXiv:cond-mat/0403409), while its gaps are usually too narrow, and its spin splittings have had only one test against measurement (Sakano et al., arXiv:1205.3005)."}, "notes": ["The bands, and so the gap, were made self-consistent with spin–orbit coupling, with no atom moved.", "The crystal has an inversion, which with time reversal keeps every level twofold, so no band's spins are split.", "Coordinates of k are in the reciprocal axes of the conventional cell.", "The remaining notes are on the crystal's structure and ground state.", "With spin–orbit coupling a gap in r²SCAN is usually too narrow, so it needn't be nearer the real one than the gap without."], "caution": "The crystal's structure or ground state is in some doubt; see the notes after the results.", "structure": {"cell": {"a": 13.118, "b": 5.709, "c": 5.706}, "sites": [["La", "8d", 0.3454, 0, 0], ["Pt", "4a", 0, 0, 0], ["O", "8e", 0.25, 0.2427, 0.25], ["O", "8f", 0, 0.1941, 0.6941]], "relaxed_in": "r²SCAN", "starting_structure": "a calculated one from the Alexandria database"}, "values": {"r²SCAN_gap_without_the_coupling_eV": 0.86, "r²SCAN_gap_with_the_coupling_eV": 0.73, "valence_top_at": "Γ", "conduction_bottom_at": "near k = (0.5, 0, 0)", "valence_spin_splitting_meV": 0, "valence_spin_splitting_coefficient_α_eV_Å": 0, "conduction_spin_splitting_meV": 0, "conduction_spin_splitting_coefficient_α_eV_Å": 0}, "ground_state": {"method": "r²SCAN", "program": "dft", "energy_above_hull_meV_per_atom": 36, "magnetic_order": "none"}, "notes_on_the_results": {"notes": ["Without the coupling, neither edge is a threefold level that lies clear of the other bands, so no split-off energy is given.", "The remaining notes are on the crystal's structure and ground state.", "Learned potentials relaxed some other structures of this formula and put them higher, and DFT didn't calculate them, so one may still be lower.", "In our tests on compounds of Rh, Ir, Pd, Pt or Au with oxygen or a halogen, so narrow a gap in r²SCAN was typically 45 to 65% narrower than HSE06's, which may itself be too wide."]}, "run_times": {"this_property": ["r²SCAN+SOC single point with band energies (14 atoms, 64 k-points, with a search for the band edges over many further k-points): 28 s on 16 vCPUs (AMD EPYC)."]}}